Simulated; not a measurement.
{"formula": "Cs2AgHgF6", "space_group": "I4/mmm", "property": "band gap", "method": {"name": "HSE06, without phonons or spin–orbit coupling, but for the values that name the coupling", "program": "dft", "known_error": "We have no test on such magnets, and in our tests on 44 magnetic insulators of 3d metals HSE06 missed the measured gap by 0.7 eV on average."}, "notes": ["Whether the gap is direct is judged in the zone of the magnetic cell, which is twice as large as the crystal's primitive cell and folds its bands.", "That is with the moments along c, and is only an estimate, since a magnet's band edges may be other states in the two methods.", "The remaining notes are on the crystal's structure and ground state.", "r²SCAN can choose the wrong magnetic order, or give one to a crystal that really has none."], "structure": {"cell": {"a": 6.392, "c": 9.265}, "sites": [["Cs", "4d", 0, 0.5, 0.25], ["Ag", "2a", 0, 0, 0], ["Hg", "2b", 0, 0, 0.5], ["F", "4e", 0, 0, 0.273], ["F", "8h", 0.2331, 0.2331, 0]], "relaxed_in": "r²SCAN", "starting_structure": "a calculated one from the Alexandria database"}, "values": {"band_gap_eV": 2.24, "gap_type": "indirect", "least_direct_gap_eV": 2.3, "band_gap_with_spin_orbit_eV": 2.21, "sizes_of_the_largest_moments_within_atomic_spheres_μB": {"Ag": 0.59}}, "ground_state": {"method": "r²SCAN", "program": "dft", "energy_above_hull_meV_per_atom": 4, "band_gap_eV": 0.78, "band_gap_with_spin_orbit_eV": 0.75, "magnetic_order": "antiferromagnetic"}, "notes_on_the_results": {"notes": ["The gap with spin–orbit coupling is HSE06's, less the 0.03 eV that the coupling takes from the gap in r²SCAN on this structure."]}, "run_times": {"this_property": ["HSE06 single point with band energies (20 atoms, 24 k-points, bands at 6 k-points, spin-polarised): 88 s on 16 vCPUs (Intel Xeon)."]}}